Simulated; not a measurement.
{"series": "Ions by the loss of X from LaEt2X, in the gas", "what_changes": "the ligand X", "about": "These values are gathered from the members' own records, and the series may have further members that aren't given here. A pair of members is compared in the methods that have both. The methods disagree on it if two put it in opposite orders, each by more than any stated margin, and it's otherwise too close to tell if one is within that margin. Signs are counted likewise. A percentage is null where the mean size is within the margin. Agreement between methods doesn't show that they're right.", "quantities": [{"quantity": "the threshold at 0 K of dissociative attachment, with the electron on what is lost, in eV", "methods_and_checks": ["A threshold is the least energy that an electron has to bring for the parts at rest, with no barrier or resonance calculated, and a negative one means that the step gives out energy. Single points in PySCF, in a triple-zeta basis with diffuse functions (quadruple zeta for CCSD(T)), on ωB97X-D3(BJ) structures, with a shared spin–orbit shift and, unless the value is vertical, zero-point energy. A member may never have been made. Each ion has the lowest form that any start reached. Other isomers weren't searched for, and may lie lower. Thresholds of attachment aren't checked against measurements."], "members": [{"member": "e⁻ + LaHEt2 → LaEt2 + H⁻ (X = H)", "note": "LaHEt2 has 2 further La–C contacts at a bonding distance (2.90 Å) and 2 further La–H contacts at a bonding distance (2.46 Å). LaEt2 has 2 further La–C contacts at a bonding distance (2.89 Å) and 2 further La–H contacts at a bonding distance (2.51 Å).", "ωB97M-V": 2.35, "PBE0-D3(BJ)": 2.29, "r²SCAN-D4": 2.22, "B2GP-PLYP-D3(BJ)": 2.39, "CCSD(T)": 2.24}, {"member": "e⁻ + LaEt3 → LaEt2 + C2H5⁻ (X = Et)", "note": "LaEt3 has 3 further La–C contacts at a bonding distance (2.90 Å) and 3 further La–H contacts at a bonding distance (2.45 Å). LaEt2 has 2 further La–C contacts at a bonding distance (2.89 Å) and 2 further La–H contacts at a bonding distance (2.51 Å).", "ωB97M-V": 3.04, "PBE0-D3(BJ)": 2.99, "r²SCAN-D4": 2.92, "B2GP-PLYP-D3(BJ)": 3.02, "CCSD(T)": 2.91}, {"member": "e⁻ + LaEt2(NH2) → LaEt2 + NH2⁻ (X = NH2, amido)", "note": "LaEt2(NH2) has 2 further La–C contacts at a bonding distance (2.91 Å) and 2 further La–H contacts at a bonding distance (2.51 Å). LaEt2 has 2 further La–C contacts at a bonding distance (2.89 Å) and 2 further La–H contacts at a bonding distance (2.51 Å).", "ωB97M-V": 3.51, "PBE0-D3(BJ)": 3.4, "r²SCAN-D4": 3.33, "B2GP-PLYP-D3(BJ)": 3.41, "CCSD(T)": 3.34}, {"member": "e⁻ + LaEt2(OH) → LaEt2 + OH⁻ (X = OH, hydroxo)", "note": "LaEt2(OH) has 2 further La–C contacts at a bonding distance (2.91, 2.92 Å) and 2 further La–H contacts at a bonding distance (2.51 Å). LaEt2 has 2 further La–C contacts at a bonding distance (2.89 Å) and 2 further La–H contacts at a bonding distance (2.51 Å).", "ωB97M-V": 3.77, "PBE0-D3(BJ)": 3.6, "r²SCAN-D4": 3.57, "B2GP-PLYP-D3(BJ)": 3.62, "CCSD(T)": 3.6}], "agreement": {"margin": 0.05, "all methods": {"on_each_member's_sign": {"agree": 4, "disagree": 0}, "on_each_pair's_order": {"agree": 6, "disagree": 0}}, "PBE0-D3(BJ) against ωB97M-V": {"on_each_member's_sign": {"agree": 4, "disagree": 0}, "on_each_pair's_order": {"agree": 6, "disagree": 0}, "mean_difference": -0.0975, "mean_absolute_difference_as_percent_of_the_mean_size": 3.1, "mean_absolute_difference_in_changes_between_members_as_percent_of_their_mean_size": 8.7}, "r²SCAN-D4 against ωB97M-V": {"on_each_member's_sign": {"agree": 4, "disagree": 0}, "on_each_pair's_order": {"agree": 6, "disagree": 0}, "mean_difference": -0.157, "mean_absolute_difference_as_percent_of_the_mean_size": 5.0, "mean_absolute_difference_in_changes_between_members_as_percent_of_their_mean_size": 6.1}, "B2GP-PLYP-D3(BJ) against ωB97M-V": {"on_each_member's_sign": {"agree": 4, "disagree": 0}, "on_each_pair's_order": {"agree": 6, "disagree": 0}, "mean_difference": -0.0575, "mean_absolute_difference_as_percent_of_the_mean_size": 2.4, "mean_absolute_difference_in_changes_between_members_as_percent_of_their_mean_size": 13.7}, "CCSD(T) against ωB97M-V": {"on_each_member's_sign": {"agree": 4, "disagree": 0}, "on_each_pair's_order": {"agree": 6, "disagree": 0}, "mean_difference": -0.145, "mean_absolute_difference_as_percent_of_the_mean_size": 4.6, "mean_absolute_difference_in_changes_between_members_as_percent_of_their_mean_size": 4.7}}}, {"quantity": "the threshold at 0 K of dissociative ionisation, in eV", "methods_and_checks": ["A threshold is the least energy that an electron has to bring for the parts at rest, with no barrier or resonance calculated, and a negative one means that the step gives out energy. Single points in PySCF, in a triple-zeta basis with diffuse functions (quadruple zeta for CCSD(T)), on ωB97X-D3(BJ) structures, with a shared spin–orbit shift and, unless the value is vertical, zero-point energy. A member may never have been made. Each ion has the lowest form that any start reached. Other isomers weren't searched for, and may lie lower. The check that follows covers only the members that are marked as within it. On 16 measured thresholds of dissociative ionisation (of halomethanes, three hydrides and three carbonyls), ωB97M-V is off by a mean of 0.25 eV (2.1%), which passes the limit of 3% that was set beforehand, as do its trends."], "members": [{"member": "e⁻ + LaHEt2 → LaEt2⁺ + H + 2 e⁻ (X = H)", "note": "LaHEt2 has 2 further La–C contacts at a bonding distance (2.90 Å) and 2 further La–H contacts at a bonding distance (2.46 Å).", "ωB97M-V": 7.66, "PBE0-D3(BJ)": 7.5, "r²SCAN-D4": 7.54, "B2GP-PLYP-D3(BJ)": 7.54, "CCSD(T)": 7.63}, {"member": "e⁻ + LaEt3 → LaEt2⁺ + C2H5 + 2 e⁻ (X = Et)", "note": "LaEt3 has 3 further La–C contacts at a bonding distance (2.90 Å) and 3 further La–H contacts at a bonding distance (2.45 Å).", "ωB97M-V": 7.35, "PBE0-D3(BJ)": 7.23, "r²SCAN-D4": 7.12, "B2GP-PLYP-D3(BJ)": 7.33, "CCSD(T)": 7.35}, {"member": "e⁻ + LaEt2(NH2) → LaEt2⁺ + NH2 + 2 e⁻ (X = NH2, amido)", "note": "LaEt2(NH2) has 2 further La–C contacts at a bonding distance (2.91 Å) and 2 further La–H contacts at a bonding distance (2.51 Å).", "ωB97M-V": 8.73, "PBE0-D3(BJ)": 8.57, "r²SCAN-D4": 8.5, "B2GP-PLYP-D3(BJ)": 8.7, "CCSD(T)": 8.72}, {"member": "e⁻ + LaEt2(OH) → LaEt2⁺ + OH + 2 e⁻ (X = OH, hydroxo)", "note": "LaEt2(OH) has 2 further La–C contacts at a bonding distance (2.91, 2.92 Å) and 2 further La–H contacts at a bonding distance (2.51 Å).", "ωB97M-V": 10.02, "PBE0-D3(BJ)": 9.81, "r²SCAN-D4": 9.83, "B2GP-PLYP-D3(BJ)": 10.0, "CCSD(T)": 10.04}], "agreement": {"margin": 0.05, "all methods": {"on_each_member's_sign": {"agree": 4, "disagree": 0}, "on_each_pair's_order": {"agree": 6, "disagree": 0}}, "PBE0-D3(BJ) against ωB97M-V": {"on_each_member's_sign": {"agree": 4, "disagree": 0}, "on_each_pair's_order": {"agree": 6, "disagree": 0}, "mean_difference": -0.162, "mean_absolute_difference_as_percent_of_the_mean_size": 1.9, "mean_absolute_difference_in_changes_between_members_as_percent_of_their_mean_size": 3.0}, "r²SCAN-D4 against ωB97M-V": {"on_each_member's_sign": {"agree": 4, "disagree": 0}, "on_each_pair's_order": {"agree": 6, "disagree": 0}, "mean_difference": -0.192, "mean_absolute_difference_as_percent_of_the_mean_size": 2.3, "mean_absolute_difference_in_changes_between_members_as_percent_of_their_mean_size": 4.1}, "B2GP-PLYP-D3(BJ) against ωB97M-V": {"on_each_member's_sign": {"agree": 4, "disagree": 0}, "on_each_pair's_order": {"agree": 6, "disagree": 0}, "mean_difference": -0.0475, "mean_absolute_difference_as_percent_of_the_mean_size": 0.6, "mean_absolute_difference_in_changes_between_members_as_percent_of_their_mean_size": 3.4}, "CCSD(T) against ωB97M-V": {"on_each_member's_sign": {"agree": 4, "disagree": 0}, "on_each_pair's_order": {"agree": 6, "disagree": 0}, "mean_difference": -0.005, "mean_absolute_difference_as_percent_of_the_mean_size": 0.2, "mean_absolute_difference_in_changes_between_members_as_percent_of_their_mean_size": 1.8}}}, {"quantity": "the threshold at 0 K of dissociative attachment, with the electron on what remains, in eV", "methods_and_checks": ["A threshold is the least energy that an electron has to bring for the parts at rest, with no barrier or resonance calculated, and a negative one means that the step gives out energy. Single points in PySCF, in a triple-zeta basis with diffuse functions (quadruple zeta for CCSD(T)), on ωB97X-D3(BJ) structures, with a shared spin–orbit shift and, unless the value is vertical, zero-point energy. A member may never have been made. Each ion has the lowest form that any start reached. Other isomers weren't searched for, and may lie lower. Thresholds of attachment aren't checked against measurements."], "members": [{"member": "e⁻ + LaHEt2 → LaEt2⁻ (rearranged) + H (X = H)", "note": "LaHEt2 has 2 further La–C contacts at a bonding distance (2.90 Å) and 2 further La–H contacts at a bonding distance (2.46 Å). LaEt2⁻ has 1 stretched or broken La–H bond (3.63 Å). So this value isn't comparable with an intact ion's.", "ωB97M-V": 2.52, "PBE0-D3(BJ)": 2.37, "r²SCAN-D4": 2.37, "B2GP-PLYP-D3(BJ)": 2.3, "CCSD(T)": 2.17}, {"member": "e⁻ + LaEt3 → LaEt2⁻ (rearranged) + C2H5 (X = Et)", "note": "LaEt3 has 3 further La–C contacts at a bonding distance (2.90 Å) and 3 further La–H contacts at a bonding distance (2.45 Å). LaEt2⁻ has 1 stretched or broken La–H bond (3.63 Å). So this value isn't comparable with an intact ion's.", "ωB97M-V": 2.2, "PBE0-D3(BJ)": 2.1, "r²SCAN-D4": 1.95, "B2GP-PLYP-D3(BJ)": 2.08, "CCSD(T)": 1.9}, {"member": "e⁻ + LaEt2(NH2) → LaEt2⁻ (rearranged) + NH2 (X = NH2, amido)", "note": "LaEt2(NH2) has 2 further La–C contacts at a bonding distance (2.91 Å) and 2 further La–H contacts at a bonding distance (2.51 Å). LaEt2⁻ has 1 stretched or broken La–H bond (3.63 Å). So this value isn't comparable with an intact ion's.", "ωB97M-V": 3.58, "PBE0-D3(BJ)": 3.43, "r²SCAN-D4": 3.33, "B2GP-PLYP-D3(BJ)": 3.46, "CCSD(T)": 3.27}, {"member": "e⁻ + LaEt2(OH) → LaEt2⁻ (rearranged) + OH (X = OH, hydroxo)", "note": "LaEt2(OH) has 2 further La–C contacts at a bonding distance (2.91, 2.92 Å) and 2 further La–H contacts at a bonding distance (2.51 Å). LaEt2⁻ has 1 stretched or broken La–H bond (3.63 Å). So this value isn't comparable with an intact ion's.", "ωB97M-V": 4.87, "PBE0-D3(BJ)": 4.67, "r²SCAN-D4": 4.66, "B2GP-PLYP-D3(BJ)": 4.76, "CCSD(T)": 4.58}], "agreement": {"margin": 0.05, "all methods": {"on_each_member's_sign": {"agree": 4, "disagree": 0}, "on_each_pair's_order": {"agree": 6, "disagree": 0}}, "PBE0-D3(BJ) against ωB97M-V": {"on_each_member's_sign": {"agree": 4, "disagree": 0}, "on_each_pair's_order": {"agree": 6, "disagree": 0}, "mean_difference": -0.15, "mean_absolute_difference_as_percent_of_the_mean_size": 4.6, "mean_absolute_difference_in_changes_between_members_as_percent_of_their_mean_size": 3.3}, "r²SCAN-D4 against ωB97M-V": {"on_each_member's_sign": {"agree": 4, "disagree": 0}, "on_each_pair's_order": {"agree": 6, "disagree": 0}, "mean_difference": -0.215, "mean_absolute_difference_as_percent_of_the_mean_size": 6.5, "mean_absolute_difference_in_changes_between_members_as_percent_of_their_mean_size": 3.7}, "B2GP-PLYP-D3(BJ) against ωB97M-V": {"on_each_member's_sign": {"agree": 4, "disagree": 0}, "on_each_pair's_order": {"agree": 6, "disagree": 0}, "mean_difference": -0.143, "mean_absolute_difference_as_percent_of_the_mean_size": 4.3, "mean_absolute_difference_in_changes_between_members_as_percent_of_their_mean_size": 3.6}, "CCSD(T) against ωB97M-V": {"on_each_member's_sign": {"agree": 4, "disagree": 0}, "on_each_pair's_order": {"agree": 6, "disagree": 0}, "mean_difference": -0.313, "mean_absolute_difference_as_percent_of_the_mean_size": 9.5, "mean_absolute_difference_in_changes_between_members_as_percent_of_their_mean_size": 2.1}}}]}